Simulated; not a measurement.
{"formula": "LiSbF6", "space_group": "R-3", "property": "point defect", "of": {"defect": "interstitial Li"}, "method": {"name": "HSE06 supercell at one k-point, with the atoms held where r²SCAN left them after a search in PBEsol, and corrected for its size", "program": "VASP 6.6.1, with our DFT code for the band gap and the permittivities, and pydefect 0.10.1 for the correction"}, "notes": ["Charges from +1 to −1 were calculated, in a supercell of 64 atoms whose images lie 10.2 Å apart. There, at one mean-value k-point, away from Γ, VASP relaxed seven defect structures with PBEsol, and then, with r²SCAN, the best at each charge that the defect held. A relaxation stops, often at its first step in the second functional, once it is predicted to gain under 4 meV more in the first or 8 meV in the second, and that gain is counted. One that runs out of steps may have up to 50 meV left. The size correction (after Kumagai and Oba) uses a static permittivity of 4.7 to 5.2 by axis.", "VASP then ran HSE06 on three of the defect's structures and on the perfect cell, with the atoms held. Those are the states that were stable in r²SCAN or might become so, and the hybrid hasn't tested any other charge. The valence-band top is the perfect cell's highest level, moved by r²SCAN's step from its k-point to the true top, and the gap of 7.8 eV is HSE06's by our DFT code. These values leave out spin–orbit coupling, which hardly changes the ground state's gap.", "Only its likeliest places were calculated, so a lower one may have been missed. Only the nearest neighbours are listed, so longer bonds may be left out.", "The remaining notes are on the crystal's structure and ground state.", "The gap of a halide in r²SCAN is typically 25 to 35% too narrow, by our tests."], "caution": "Some of these results are doubtful; see the notes after them.", "values": {"host_band_gap_eV": 7.76, "stable_charges": [1, 0], "further_charges_may_be_stable": true, "transition_levels": [{"charges": "+1/0", "above_valence_band_eV": 6.54, "below_conduction_band_eV": 1.22}]}, "structure": {"cell": {"a": 5.09, "c": 13.609}, "sites": [["Li", "3a", 0, 0, 0], ["Sb", "3b", 0, 0, 0.5], ["F", "18f", 0.0113, 0.3856, 0.2471]], "relaxed_in": "r²SCAN", "starting_structure": "a calculated one from the Materials Project"}, "ground_state": {"method": "r²SCAN", "program": "our DFT code", "energy_above_hull_meV_per_atom": 0, "magnetic_order": "none"}, "notes_on_the_results": {"notes": ["The study in r²SCAN has these doubts. A charge more negative than 0 would be unusual for this defect, and isn't counted. Whether a charge more negative than 0 is stable isn't known, since that turns on an energy that this method can't give. The hybrid ran only on its structures, so a level beside a charge of −1 isn't settled here either.", "As the Fermi level rises through the gap, the defect's charge seems to go from +1 to 0, then −1. (+1/0) lies 6.54 eV above the valence-band top and 1.22 eV below the conduction-band bottom. (0/−1) isn't settled, and came out 6.73 eV above the valence-band top and 1.03 eV below the conduction-band bottom.", "Counting from the valence-band top, the study from r²SCAN's energies, in the same gap, has (+1/0) at 6.48 eV; (0/−1) at 6.78 eV. Not all of that study's levels are settled.", "At a charge of +1, it has 6 F at 1.94 to 2.25 Å. At a charge of 0, with one unpaired electron and 36% of the atoms' spin on one Sb, it has 6 F at 2.02 Å. At a charge of −1, it has 6 F at 1.91 to 2.08 Å.", "At a charge of −1 the defect has more electrons than its kind usually holds. The extra electrons may be trapped on the host's atoms beside it, and no run shows whether they would be lower if trapped far away.", "HSE06 often makes so wide a gap too narrow, by a few tenths of an eV or, in the widest, by over 2 eV, so levels may lie further from one edge or both than is given, and one just inside the true gap may be missed.", "The remaining notes are on the crystal's structure and ground state.", "Learned potentials relaxed some other structures of this formula and put them higher, and DFT didn't calculate them, so one may still be lower."], "on_the_method": {"known_error": "This sort of defect wasn't checked systematically, but donors' levels deeper than 0.1 eV were 0.3 eV from measured ones on average, and anion vacancies' 0.5 eV."}}, "run_times": {"this_property": ["Our DFT code, r²SCAN single point (8 atoms, 98 k-points): 5 s on 4 vCPUs (AMD EPYC).", "Our DFT code, HSE06 single point with band energies (8 atoms, 4×4×4 k-mesh, bands at 1 k-point): 11 s on 16 vCPUs (AMD EPYC).", "Our DFT code, r²SCAN single point with band energies (8 atoms, 6×6×6 k-mesh, bands at 4 k-points): 4 s on 4 vCPUs (AMD EPYC).", "Our DFT code, r²SCAN DFPT Γ-point phonons, permittivity and Born charges with their ground state (8 atoms, 98 k-points, further k-points of its own for the field's response): 11 s on 16 vCPUs (AMD EPYC).", "pydefect, finite-size charge corrections, 9 runs: 2 to 3 s each on 4 vCPUs (AMD EPYC), summing to 22 s.", "Its runs, timed or not, include those on the perfect crystal, and the semilocal search for the defect's structures."]}}